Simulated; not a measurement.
{"formula": "C13H19NO7", "space_group": "P2_1", "property": "refractive index and optical absorption", "method": {"name": "r²SCAN+rVV10 by independent particles, moved to HSE06's gap, without excitons, local fields, phonons or spin–orbit coupling", "program": "dft", "known_error": "In our tests on three crystals of molecules or rare-gas atoms the refractive index was 6 to 9% too high, partly because their relaxed cells are denser than the measured ones."}, "notes": ["Local fields, which are strong in a molecule or a molecular ion, would lower the index most along its bonds, and can halve the birefringence, though they hardly changed a carbonate's.", "The onsets rest on HSE06's gap, which is too narrow in such crystals, and leave out excitons, which lower a real edge and so take back much of that error, or reverse it. In our two tests, that gap lay 0.3 and 0.4 eV above the measured edge of absorption.", "Coordinates of k are in the reciprocal axes of the conventional cell.", "The remaining notes are on the crystal's structure and ground state.", "In a crystal of molecules, the gap in r²SCAN+rVV10 was typically 35 to 45% narrower than by G₀W₀ in our tests."], "values": {"refractive_index_at_long_wavelengths": 1.66, "electronic_permittivity": 2.76, "refractive_index_at_589_nm": 1.69, "refractive_index_at_589_nm_by_polarisation": {"along b": 1.56, "at 5° from c": 1.69, "nearly perpendicular to the bc plane": 1.81}, "birefringence_at_long_wavelengths": 0.216, "birefringence_at_589_nm": 0.25, "abbe_number": 31, "onset_of_direct_absorption_at_1_per_μm_eV": 4.65, "onset_above_band_gap_eV": 0.0, "onset_of_direct_absorption_at_10_per_μm_eV": 4.9, "direct_absorption_at_589_nm_per_μm": 0, "efficiency_of_an_ideal_solar_cell_0.5_μm_thick_by_direct_absorption_percent": 0.0}, "structure": {"cell": {"a": 8.133, "b": 7.771, "c": 10.997, "beta": 107.56}, "sites": [["C", "2a", 0.005, 0, 0.058], ["C", "2a", 0.0259, 0.9239, 0.8516], ["C", "2a", 0.0728, 0.2535, 0.5046], ["C", "2a", 0.0633, 0.7482, 0.4281], ["C", "2a", 0.116, 0.9583, 0.9821], ["C", "2a", 0.1385, 0.8956, 0.2642], ["C", "2a", 0.1497, 0.4296, 0.1921], ["C", "2a", 0.1719, 0.5066, 0.9893], ["C", "2a", 0.2436, 0.7692, 0.5216], ["C", "2a", 0.2852, 0.5498, 0.9097], ["C", "2a", 0.3203, 0.9283, 0.3495], ["C", "2a", 0.374, 0.7853, 0.4484], ["C", "2a", 0.4353, 0.4862, 0.1724], ["H", "2a", 0.0517, 0.1488, 0.4357], ["H", "2a", 0.0634, 0.3772, 0.455], ["H", "2a", 0.0565, 0.6252, 0.3774], ["H", "2a", 0.0981, 0.8875, 0.7874], ["H", "2a", 0.1314, 0.7778, 0.2071], ["H", "2a", 0.2222, 0.399, 0.2895], ["H", "2a", 0.2082, 0.574, 0.8119], ["H", "2a", 0.264, 0.3331, 0.6473], ["H", "2a", 0.2475, 0.889, 0.5762], ["H", "2a", 0.3191, 0.0505, 0.3993], ["H", "2a", 0.3621, 0.664, 0.9475], ["H", "2a", 0.3753, 0.4451, 0.9105], ["H", "2a", 0.3787, 0.6624, 0.3997], ["H", "2a", 0.3722, 0.9572, 0.1851], ["H", "2a", 0.3776, 0.2928, 0.5081], ["H", "2a", 0.3964, 0.6032, 0.6422], ["H", "2a", 0.4694, 0.433, 0.2682], ["H", "2a", 0.4732, 0.6215, 0.1775], ["H", "2a", 0.5019, 0.4167, 0.1153], ["O", "2a", 0.0235, 0.8848, 0.3376], ["O", "2a", 0.0846, 0.0385, 0.1838], ["O", "2a", 0.2415, 0.2332, 0.5919], ["O", "2a", 0.2781, 0.9505, 0.0294], ["O", "2a", 0.2733, 0.6244, 0.6031], ["O", "2a", 0.4379, 0.9395, 0.2773], ["O", "2a", 0.4624, 0.3193, 0.4631], ["N", "2a", 0.2477, 0.4714, 0.1161]], "relaxed_in": "r²SCAN+rVV10", "starting_structure": "a measured one from the Crystallography Open Database"}, "ground_state": {"method": "r²SCAN+rVV10", "program": "dft", "energy_above_hull_meV_per_atom": 214, "magnetic_order": "none"}, "notes_on_the_results": {"notes": ["Every transition is moved up by 0.82 eV, which makes the least direct gap 4.65 eV, as in HSE06. That is also its band gap.", "The transition across r²SCAN+rVV10's least direct gap, at the zone-boundary point k = (0.5, 0, 0), is weak: its Kane energy 2|p|²/m is 0.10 eV, as a mean over polarisations. The first transition at that point whose mean Kane energy is 1 eV or more lies 0.25 eV higher.", "Some polarisation reaches 1 per μm at 4.65 eV, and at 5.09 eV all of them do, a spread of 0.44 eV. The first polarisation lies along b and the last along b, 0° apart. In between, the strongest absorption falls back to 1.7 per μm, at 4.86 eV.", "Up to 12 eV, the mean ε₂, smoothed by 0.1 eV, has peaks of 4.5 at 5.0 eV, 2.1 at 6.2 eV and 1.1 at 8.5 eV.", "The remaining notes are on the crystal's structure and ground state.", "Its volume ends 6% smaller than in the measured structure from which it began. The calculation leaves out thermal and zero-point expansion."]}, "run_times": {"this_property": ["HSE06 single point with band energies (80 atoms, 12 k-points, bands at 6 k-points): 61 s on 32 vCPUs (Intel Xeon).", "r²SCAN+rVV10 single point with independent-particle optics (80 atoms, 24 k-points, 292 bands, k·p interpolation between the k-points): 48 s on 16 vCPUs (AMD EPYC).", "r²SCAN+rVV10 single point with independent-particle optics (80 atoms, 24 k-points, 1 k-point for the optics, 114 empty bands): 1.8 min on 16 vCPUs (Intel Xeon).", "Together these used 74 vCPU-minutes."]}}